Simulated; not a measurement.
{"subject": "Diffusion of one Mo adatom on one layer of pseudomorphic Co on Cu(111)", "series": ["Adatoms on one layer of pseudomorphic Co on Cu(111), in which the adatom changes", "Mo adatoms on Cu(111), with a pseudomorphic cap beneath them, in which the cap changes"], "substrate": "The cell has Co₁₆Cu₄₈ and one adatom, in 10.08 × 10.08 Å at 60°, and is 21.7 Å high. It was cut from the fcc crystal (a = 3.564 Å in PBEsol), with close-packed rows along x, and its lowest 32 atoms are held. The added element's arrangement is a chosen model, begun on the sites that continue the metal's own stacking, and wasn't compared with others, such as mixed, clustered or misfitted ones. In PBEsol the slab's moments of over 0.3 μB are all parallel. The clean slab was relaxed in each semilocal method, also from one random shake, which found nothing lower by over 0.02 eV. No other reconstruction was tried, whatever the real face does.", "method": {"PBEsol": "Plane-wave PAW in the DFT code, with a cutoff of 420 eV (the middle of a smooth one), 3 × 3 k-points centred on Γ, Gaussian smearing of 0.15 eV extrapolated to zero, and a dipole correction. Spin is collinear, with a free moment. Each site and saddle is converged to 0.03 eV/Å on DFT's own forces, and each saddle's DFT curvature along its path is negative or nearly zero, unless a doubt says otherwise. Forces had an SCF tolerance of 1e-6 eV an atom, which is looser than the default. Each energy had the default, and the program's search for lower electronic states. In a magnetic slab that search keeps the order of the slab's moments.", "r²SCAN+rVV10": "Converged in the same way at its own lattice constant (-0.1%), with a cutoff of 510 eV. Its points began at PBEsol's, and it had no search of its own for other sites or paths.", "RPBE": "Converged in the same way at its own lattice constant (+3.1%), with a cutoff of 420 eV. Its points began at PBEsol's, and it had no search of its own for other sites or paths.", "search": "The learned potential PET-OMat-S v1.0.0, corrected to this case's 10 PBEsol points, proposed the structures. From 6 unlike places it found 2 sites and traced 2 paths between sites, and 4 exchanges with one surface atom, of which DFT followed the lowest if it came within about 0.6 eV of the hops. Every energy here is DFT's, but which sites a saddle joins, and the stability of each point in other directions, rest on that corrected potential. An exchange that DFT didn't follow can still end far below the adatom's lowest site.", "left_out": "The energies have no zero-point or thermal part, and no spin–orbit coupling. The cell is neutral, and the surface has no defects but those named."}, "known_errors": ["No measurement on a strained, capped, alloyed or partly covered metal was compared. Against 87 measured barriers on flat faces, mostly of metals, r²SCAN+rVV10's median error is 26% (0.08 eV), more often too high than too low, which misses our mark of 20%. Between cases that share an adatom or a substrate and differ by over 0.1 eV, it has the right order in 169 of 186 pairs, with a mean error of 47% of the mean difference. The measurements have errors too, and those of different laboratories sometimes differ severalfold. On the 67 that all three have, the median errors are 25% in r²SCAN+rVV10, 26% in PBEsol and 19% in RPBE.", "Against 26 measured adsorption energies of metal atoms, nearly all on metals, r²SCAN+rVV10's median error is 26% (0.53 eV; always guessing the measured median gives 15%), and it binds too strongly in 21. That misses our mark of 10%.", "A harder search from other starts, begun on another potential, was made for 24 random cases of this sort. It changed none of 31 barriers by over 0.03 eV, and 2 more had a value in only one of the searches. Rearranged structures are only met by chance, and it met one over 0.1 eV below the usual search's lowest in 1 of those cases. In one its lowest site was 1.6 eV (20%) higher.", "In 15 random cases on flat metals, two more layers with a finer k-mesh and more vacuum changed barriers by a mean of 0.01 eV (2% of their mean size) and at most 0.03 eV, and adsorption energies by a mean of 0.04 eV (1% or less of their mean size) and at most 0.14 eV. In 1 case the larger cell gave no barrier. In one more the two cells' lowest sites were unlike structures, 2.8 eV apart.", "In 11 random cases on flat metals, a wider cell changed barriers by a mean of 0.01 eV (3% of their mean size) and at most 0.07 eV, and adsorption energies by a mean of 0.04 eV (1% of their mean size) and at most 0.11 eV. In one more the two cells' lowest sites were unlike structures, 1.1 eV apart."], "meanings": "An adsorption energy is from the clean slab and the free atom, and is negative where the atom binds. A barrier for hopping is the highest saddle on the lowest route that was found from the adatom's lowest site to a copy of it, less that site's energy. A structure counts as rearranged, and not as a site, if an atom of the slab has left its place, or if the adatom lies over 2 Å below where it would touch the slab from above (by covalent radii).", "energies_eV": {"barrier for hopping, in the easiest direction": {"PBEsol": 0.362, "r²SCAN+rVV10": 0.333, "RPBE": 0.335}, "adsorption energy": {"PBEsol": -5.833, "r²SCAN+rVV10": -4.114, "RPBE": -4.23}}, "agreement_between_methods": ["The barrier for hopping spans 0.029 eV among these 3 methods, or 8% of their mean size.", "The adsorption energy spans 1.719 eV among these 3 methods, or 36% of their mean size.", "They agree on the sign of each energy that more than one of them gives."], "rates_per_second": {"about": "At 25, 100, 250 and 400 °C, for crossing one copy of that saddle from the site that its barrier counts from, by transition-state theory with no tunnelling or recrossing. Every method takes PBEsol's prefactors, which treat the adatom alone, on a held slab, as a quantum harmonic oscillator. The prefactors haven't been checked against measurements, and an error of 0.1 eV in a barrier changes a rate 49-fold at 25 °C and 5.6-fold at 400 °C.", "hopping, in the easiest direction": {"prefactor": "3.5e12, 3.5e12, 3.5e12, 3.5e12 (from vibrations of 3.9, 3.9 and 7.1 THz at the site, and 4.6 and 6.9 THz across the saddle)", "PBEsol": "2.7e6, 4.5e7, 1.1e9, 6.8e9", "r²SCAN+rVV10": "8.3e6, 1.1e8, 2.2e9, 1.1e10", "RPBE": "7.7e6, 1.1e8, 2.1e9, 1.1e10", "fastest_over_slowest": "3.1, 2.5, 1.9, 1.6"}}, "routes_in_PBEsol": {"barrier for hopping, in the easiest direction": "Routes of this height span the whole plane. On the corrected potential one of them has 2 moves, of 1.5 and 1.5 Å, and advances by (1.3, -2.2) Å."}, "sites_and_saddles_in_PBEsol": {"lowest site": {"place": "an hcp hollow (above an atom of the second layer)", "nearest_neighbours_A": "3 Co at 2.16", "height_over_the_clean_slab's_outermost_atom_A": 1.4, "most_displaced_atom_of_the_slab": "Co, by 0.17 Å", "adatom's_Bader_charge_e": 0.47, "adatom's_Hirshfeld_moment_muB_along_the_top_layer's": -0.53, "change_in_the_work_function_eV": -0.75, "atoms_around_the_adatom_A": "Mo 0.00 0.00 0.00; Co 1.40 0.81 -1.43; Co 0.00 -1.62 -1.43; Co -1.40 0.81 -1.43; Co 0.00 2.90 -1.36; Co 2.52 -1.45 -1.36; Co -2.52 -1.45 -1.36; Cu 0.00 0.00 -3.38; Co 2.53 2.94 -1.39; Co 3.81 0.72 -1.39; Co 1.28 -3.66 -1.39; Co -2.53 2.94 -1.39; Co -3.81 0.72 -1.39; Co -1.28 -3.66 -1.39"}, "saddle of the hop": {"energy_over_the_lowest_site_eV": 0.362, "place": "0.2 Å from a bridge", "nearest_neighbours_A": "2 Co at 2.11, 1 Co at 2.38", "height_over_the_clean_slab's_outermost_atom_A": 1.4, "most_displaced_atom_of_the_slab": "Co, by 0.25 Å", "adatom's_Bader_charge_e": 0.46, "adatom's_Hirshfeld_moment_muB_along_the_top_layer's": -0.62, "change_in_the_work_function_eV": -0.75, "adatom's_rough_share_of_the_motion_along_the_path": 0.9, "atoms_around_the_adatom_A": "Mo 0.00 0.00 0.00; Co 1.50 -0.17 -1.48; Co -1.50 -0.17 -1.48; Co 0.00 1.97 -1.33; Co 0.00 -2.32 -1.33; Cu 0.00 -0.89 -3.39; Co -2.54 2.03 -1.36; Co 2.54 2.03 -1.36; Co 2.55 -2.38 -1.40; Co -2.55 -2.38 -1.40; Cu 1.26 1.28 -3.44; Cu -1.26 1.28 -3.44; Co 3.84 -0.20 -1.40; Co -3.84 -0.20 -1.40"}, "other site 1": {"energy_over_the_lowest_site_eV": 0.251, "place": "an fcc hollow (above no atom of the second layer)", "nearest_neighbours_A": "3 Co at 2.15", "height_over_the_clean_slab's_outermost_atom_A": 1.44, "most_displaced_atom_of_the_slab": "Co, by 0.15 Å", "adatom's_Bader_charge_e": 0.48, "adatom's_Hirshfeld_moment_muB_along_the_top_layer's": -0.56, "change_in_the_work_function_eV": -0.76, "atoms_around_the_adatom_A": "Mo 0.00 0.00 0.00; Co -1.39 -0.80 -1.44; Co 1.39 -0.80 -1.44; Co 0.00 1.60 -1.44; Co 0.00 -2.92 -1.39; Co 2.53 1.46 -1.39; Co -2.53 1.46 -1.39; Cu 1.26 0.73 -3.44; Cu 0.00 -1.45 -3.44; Cu -1.26 0.73 -3.44; Co -3.80 -0.74 -1.44; Co -2.54 -2.92 -1.44; Co 1.26 3.66 -1.44; Co 2.54 -2.92 -1.44; Co -1.26 3.66 -1.44; Co 3.80 -0.74 -1.44"}}, "clean_surface": {"work_function_eV": {"PBEsol": 5.3, "r²SCAN+rVV10": 5.27, "RPBE": 4.99}, "top_layer's_d_band_centre_from_the_Fermi_level_eV": {"PBEsol": {"Co": -1.33}}, "largest_Hirshfeld_moment_of_an_atom_muB": {"PBEsol": 1.73, "r²SCAN+rVV10": 1.89, "RPBE": 1.78}}, "free_atom": {"moment_muB": {"PBEsol": 6.0, "r²SCAN+rVV10": 6.0, "RPBE": 6.0}}, "run_times": ["r²SCAN+rVV10 relaxation of a bulk metal in the DFT code (1 atoms): 8 s on 8 vCPUs (AMD EPYC).", "r²SCAN+rVV10 relaxation of a clean slab (64 atoms): 3,403 s on 16 vCPUs (AMD EPYC).", "PBEsol relaxation of a bulk metal in the DFT code (1 atoms): 7 s on 8 vCPUs (AMD EPYC).", "PBEsol relaxation of a clean slab, 2 runs (64 atoms): 29 to 159 s each on 16 vCPUs (AMD EPYC).", "search for sites and paths on the learned potential PET-OMat-S v1.0.0 (65 atoms): 260 s on 8 vCPUs (AMD EPYC).", "PBEsol single points that steer the search in the DFT code, 2 runs (65 atoms): 219 to 420 s each on 16 vCPUs (AMD EPYC, Intel Xeon).", "search for sites and paths on the learned potential PET-OMat-S v1.0.0, corrected to the DFT points so far, 3 runs (65 atoms): 64 to 149 s each on 8 vCPUs (Intel Xeon).", "PBEsol points that settle a minimum, and its search for lower states, in the DFT code, 2 runs (65 atoms): 287 s each on 16 vCPUs (AMD EPYC).", "PBEsol points that settle a saddle, and its search for lower states, in the DFT code (65 atoms): 284 s on 16 vCPUs (AMD EPYC).", "PBEsol single point of a clean slab, with the search for lower states, in the DFT code (64 atoms): 158 s on 16 vCPUs (AMD EPYC).", "PBEsol states of a free atom in the DFT code (1 atoms): 10 s on 8 vCPUs (AMD EPYC).", "PBEsol single points for the adatom's vibrations in the DFT code, 2 runs (65 atoms): 251 to 351 s each on 16 vCPUs (AMD EPYC).", "r²SCAN+rVV10 single point of a clean slab, with the search for lower states, in the DFT code (64 atoms): 1,396 s on 16 vCPUs (AMD EPYC).", "r²SCAN+rVV10 states of a free atom in the DFT code (1 atoms): 32 s on 8 vCPUs (AMD EPYC).", "r²SCAN+rVV10 points that settle a minimum, and its search for lower states, in the DFT code, 2 runs (65 atoms): 15,329 to 23,576 s each on 16 vCPUs (Intel Xeon).", "r²SCAN+rVV10 points that settle a saddle, and its search for lower states, in the DFT code (65 atoms): 14,712 s on 16 vCPUs (Intel Xeon Platinum 8375C).", "RPBE relaxation of a bulk metal in the DFT code (1 atoms): 6 s on 8 vCPUs (AMD EPYC).", "RPBE relaxation of a clean slab, 2 runs (64 atoms): 37 to 165 s each on 16 vCPUs (AMD EPYC).", "RPBE single point of a clean slab, with the search for lower states, in the DFT code (64 atoms): 207 s on 16 vCPUs (AMD EPYC).", "RPBE states of a free atom in the DFT code (1 atoms): 9 s on 8 vCPUs (AMD EPYC).", "RPBE points that settle a minimum, and its search for lower states, in the DFT code, 2 runs (65 atoms): 272 to 369 s each on 16 vCPUs (AMD EPYC).", "RPBE points that settle a saddle, and its search for lower states, in the DFT code (65 atoms): 564 s on 16 vCPUs (AMD EPYC)."]}